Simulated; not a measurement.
{"material": "P6₃/mmc Ti₃Al(0001) on P4/mmm NbIr(101)", "family": "joints between two conductors", "design": {"substrate": "NbIr", "film": "Ti3Al", "fit": 1}, "method": "One abrupt interface between two stoichiometric slabs in vacuum, at 0 K, with the film strained to the substrate. Indices are on the axes of each space group's standard setting. Each crystal was relaxed beforehand in r²SCAN+rVV10 in VASP. The learned potential PET-MAD ranked its faces and endings, and with D3 chose the arrangement, and but for magnetic metals and some other magnets set the film's thinning and inner displacements and each slab's far face, which DFT holds as they are. r²SCAN+rVV10 in our DFT code (PAW, 480 eV, dipole correction) relaxed up to 6 Å on each side of the interface, and the same atoms of each slab alone, for up to three pairs of endings. The values are those of the pair with the highest work of separation less the cost of its two cuts, which is the potential's less what the bare slabs gain in DFT.", "check_against_measurements": {"summary": "The works were compared with published values for 30 pairs. The 6 pairs of solid elements, whose values rest on estimated surface energies, were 0.27 J/m² off (root mean square), but the 24 of a metal on a carbide, nitride or boride, mostly measured as liquid drops and then raised by 28% (the median by which the solid metals' calculated surface energies exceed their liquids' measured surface tensions), were 1.3 J/m² too high on average, and their differences hardly beat predicting none (1.15 against 1.26 J/m²). The work functions of 41 faces, nearly all of elements, were 0.31 eV off, and 0.11 eV too low on average. Works between other compounds, and the distance, are unchecked. About a fifth of the library was added after this comparison: most of its magnets, ordered alloys and semimetals, every crystal of over 24 atoms, and those with Pr, Nd or a noble gas.", "properties": {"work of separation": {"bar": "missed, with an error in a change of 1.18 J/m², against a bar of 0.45 and 1.44 for predicting no change", "least_change_taken_as_resolved": "1.45 J/m²"}, "contact potential": {"bar": "missed, with an error in a change of 0.41 eV, against a bar of 0.30 and 0.82 for predicting no change", "least_change_taken_as_resolved": "0.45 eV"}}}, "warnings": ["Nothing tests how far the two crystals would react in time, or whether this interface could be grown. Other faces, endings or oxygen contents can give very different values."], "substrate": {"formula": "NbIr", "space_group": "P4/mmm", "lattice_lengths_A": [2.853, 2.853, 3.857], "face": "(101)", "cells_in_the_ending": 1, "outer_planes_before_relaxing": "NbIr, NbIr at 2.3 Å", "on_the_relaxed_bare_face": "each element's outermost atom lies at a depth of 0.0 Å for Nb and 0.2 Å for Ir", "bare_work_function_eV": 4.39}, "film": {"formula": "Ti3Al", "space_group": "P6_3/mmc", "lattice_lengths_A": [5.74, 5.74, 4.624], "face": "(0001)", "cells_in_the_ending": 1, "outer_planes_before_relaxing": "Ti₃Al, Ti₃Al at 2.3 Å", "on_the_relaxed_bare_face": "each element's outermost atom lies at a depth of 0.0 Å for Al and 0.1 Å for Ti", "note": "The lattice lengths are the unstrained crystal's, and the bare levels the strained film's.", "bare_work_function_eV": 4.41}, "fit": "1 cell of Ti₃Al(0001) on 2 of NbIr(101), with [11-20] along [1-1-1], in 27.4 Å² and 44 atoms; the film is strained by −0.6% and −3.5% in the plane and +1.1% along its normal", "values": {"work_of_separation_J_per_m2": 5.11, "shortest_distance_across_A": 2.57, "contact_potential_eV": 0.02}, "standard_errors": {}, "definitions": {"work_of_separation_J_per_m2": "The energy to part the interface into two relaxed slabs, with the film still strained.", "shortest_distance_across_A": "The shortest distance between an atom of the substrate and one of the film.", "contact_potential_eV": "The film's work function less the substrate's, on the bare faces that join."}, "search": ["the learned potential PET-MAD, with D3's dispersion, relaxed 32 placings, and has a work of separation of 5.34 J/m² for this one", "NbIr ends, before relaxing and in one cell of its face, in NbIr, NbIr at 2.3 Å", "Ti₃Al ends, before relaxing and in one cell of its face, in Ti₃Al, Ti₃Al at 2.3 Å", "NbIr's (101) is (111) on the fcc-like axes that are often used for it"], "other_endings": [], "bonding": "shortest distance across 2.57 Å (Ti–Ir, the film's atom first); contacts within 1.17 times their covalent radii and 0.7 Å of both atoms' shortest: Ti–Ir 18.3 per nm² at 2.57–3.22 Å, Al–Nb 7.3 per nm² at 2.80 Å, Ti–Nb 14.6 per nm² at 2.82–3.23 Å", "structure": {"cell_A": [[2.853, 4.797, 0.0], [-2.853, 4.797, 0.0], [0.0, 0.0, 38.4]], "symbols": "Nb Ir Nb Ir Nb Ir Nb Ir Nb Ir Nb Ir Nb Ir Nb Ir Nb Ir Nb Ir Nb Ir Nb Ir Ti Ti Ti Al Ti Ti Ti Al Ti Ti Ti Al Ti Ti Ti Al Ti Ti Ti Al", "substrate_atoms": 24, "positions_from_the_learned_potential_A": [[0.0, 0.37, 7.59], [1.43, 2.77, 7.79], [-0.0, 2.82, 10.04], [-1.43, 5.25, 9.81], [0.0, 4.51, 12.26], [-1.43, 6.9, 12.26], [0.0, 1.4, 14.55], [1.43, 3.8, 14.55], [0.01, 3.06, 16.84], [-1.43, 5.47, 16.85], [2.85, 4.8, 19.08], [-1.42, 7.16, 19.27], [0.0, 5.17, 7.59], [-1.42, 2.77, 7.79], [-0.0, 7.61, 10.04], [1.43, 5.25, 9.81], [-0.0, 9.3, 12.26], [1.43, 6.9, 12.26], [-0.0, 6.2, 14.55], [-1.43, 3.8, 14.55], [-0.0, 7.85, 16.84], [1.43, 5.47, 16.85], [0.01, 4.8, 19.08], [-1.42, 2.4, 19.23], [0.08, 7.01, 30.7], [-0.09, 2.21, 30.71], [-1.43, 4.51, 30.7], [1.42, 4.56, 30.81], [-0.04, 0.52, 28.45], [0.03, 5.32, 28.45], [1.43, 2.93, 28.45], [-1.43, 2.95, 28.4], [0.04, 6.98, 26.09], [-0.03, 2.19, 26.09], [-1.43, 4.56, 26.09], [1.43, 4.55, 26.09], [-0.04, 0.51, 23.78], [0.04, 5.31, 23.78], [1.43, 2.93, 23.75], [-1.43, 2.95, 23.76], [0.04, 7.07, 21.39], [-0.04, 2.28, 21.39], [-1.43, 4.68, 21.52], [1.43, 4.61, 21.49]], "relaxed_positions_A": [[0.0, 0.37, 7.59], [1.43, 2.77, 7.79], [-0.0, 2.82, 10.04], [-1.43, 5.25, 9.81], [0.0, 4.51, 12.26], [-1.43, 6.9, 12.26], [0.0, 1.4, 14.55], [1.43, 3.8, 14.55], [0.0, 3.06, 16.84], [-1.43, 5.48, 16.86], [2.84, 4.79, 19.08], [-1.43, 7.14, 19.25], [0.0, 5.17, 7.59], [-1.42, 2.77, 7.79], [-0.0, 7.61, 10.04], [1.43, 5.25, 9.81], [0.0, 9.3, 12.26], [1.43, 6.9, 12.26], [0.0, 6.2, 14.55], [-1.43, 3.8, 14.55], [-0.0, 7.86, 16.84], [1.43, 5.48, 16.84], [0.01, 4.79, 19.09], [-1.43, 2.39, 19.22], [0.08, 7.02, 30.72], [-0.09, 2.23, 30.72], [-1.43, 4.52, 30.71], [1.42, 4.57, 30.82], [-0.04, 0.54, 28.46], [0.03, 5.33, 28.46], [1.43, 2.94, 28.46], [-1.43, 2.96, 28.41], [0.04, 6.99, 26.1], [-0.03, 2.2, 26.1], [-1.43, 4.57, 26.1], [1.43, 4.57, 26.1], [-0.05, 0.54, 23.79], [0.05, 5.34, 23.79], [1.43, 2.95, 23.76], [-1.43, 2.97, 23.77], [0.04, 7.07, 21.38], [-0.04, 2.27, 21.38], [-1.43, 4.65, 21.51], [1.43, 4.6, 21.49]], "largest_force_eV_per_A": 0.06}, "run_times": ["structure search with the learned potential PET-MAD and D3 (44 atoms): 89 s on 16 vCPUs (Intel Xeon).", "r²SCAN+rVV10 relaxation of a slab in our DFT code, 3 runs (20 to 44 atoms): 37 to 127 s each on 16 vCPUs (Intel Xeon).", "r²SCAN+rVV10 single point of a slab in our DFT code, 3 runs (20 to 44 atoms): 39 to 126 s each on 16 vCPUs (Intel Xeon)."]}